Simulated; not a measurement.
{"material": "amorphous SiO₂/largely crystalline HfO₂ with an oxide layer of 75% Tc and 25% Na", "family": "dipole layers between amorphous silica and largely crystalline hafnia", "design": {"dopant": "Na", "codopant": "Tc", "share": 75}, "added_cations_1e14_per_cm2": {"Na": 1.81, "Tc": 5.44}, "method": "Learned potentials made this structure. NEP89 quenched the two films, and PET-MAD relaxed them, and then, with every mass set to 25 u, melted the middle of the stack at 5000 K, held it at 3200 K for 4.5 ps, cooled it to 1400 K in 9 ps and then to 100 K, and relaxed it. r²SCAN at 500 eV (PAW, Γ point, dipole correction) then relaxed it for up to 12 steps, towards 0.12 eV/Å. Atoms tagged 0 stayed where the potentials put them, and those tagged 2 moved as one body. The undoped stacks' and crystalline oxides' values were calculated beforehand in the DFT code, with the same PAW files. A threshold shift is the vacuum step of a blank, which is the same stack with a layer of HfO₂, less this stack's. In trials with Tc alone, no chain of bonds joined the silica to the hafnia in 8 of 11 cells. The shift of such a cell is that of two separate faces with the oxide between them, and not of a bonded gate stack.", "check_against_measurements": "This method missed its check: for six elements, differences between mean shifts were 0.32 V off, where 0.25 was allowed and predicting no change gives 0.44. That supports a large change's direction, and not its size. The other quantities are unchecked. No measured shift was compared for Na. No measured shift was compared for Tc.", "limits": "There is no silicon channel, gate metal or fixed charge, and the layer was put at the interface by hand. The potentials have no explicit long-range electrostatics. PET-MAD's energies favour large dipoles more than r²SCAN's do, so it probably exaggerates differences between layers. The slab's free faces can set its gap. The melt's height is fixed by an assumed volume for each oxide, which the added thickness mostly repeats.", "note": "This is one small glass. Its step scatters from glass to glass by 0.6 to 1.2 V, depending on the layer, so only the mean of many is a prediction. A state's shares are as the DFT code divides it among the atoms, and another division would give other shares.", "zero_of_the_shifts": "The blank only adds HfO₂ to HfO₂, which should shift nothing, yet its vacuum step lies 0.26 ± 0.05 V from that of the stack with no layer, for an unknown cause. So the zero of these shifts is unsure by about that much, and those from the blank were mostly more negative than the measured ones.", "r2SCAN": {"vacuum_step_hafnia_less_silica_eV": -2.213, "slab_gap_eV": 1.539, "highest_filled_state_shares": {"Si": 0.0, "O": 0.94, "Hf": 0.04, "Na": 0.0, "Tc": 0.01}, "lowest_empty_state_shares": {"Si": 0.0, "O": 0.49, "Hf": 0.03, "Na": 0.0, "Tc": 0.48}, "threshold_shift_V": 0.808, "largest_force_left_eV_per_angstrom": 0.966, "dopants": {"Na": {"effective_coordination_number": 4.26, "oxygen_bond_angstrom": 2.419, "share_of_its_oxygens_on_Si": 0.0, "share_of_its_oxygens_on_Hf": 0.67}, "Tc": {"effective_coordination_number": 3.86, "oxygen_bond_angstrom": 1.71, "share_of_its_oxygens_on_Si": 0.0, "share_of_its_oxygens_on_Hf": 0.46}}, "Si_O_Si_bridges": 48, "oxygens_on_one_Si": 0, "O_O_bonds": 0}, "structure_from_the_learned_potentials": {"cell_angstrom": [10.5, 10.5, 31.0], "elements": "Si O Si O O Si Si O Si O O O O Si O Si O O O O Si O Si O O Si Si Si O O O O Si O O Si O O O Si O O O Si O Si O O O O O O O Si Si O O O O O O O Si Si Si O Si O O Si O O O Hf O O O Hf Hf O Hf O O O O O O O O O O Hf O O O Hf O O O Hf O O O O O Hf O O O Hf O Hf O Hf Hf O Hf O O O O O Hf Hf O Hf Hf O O O Hf O Hf Hf O O Hf O O O Hf O Hf Hf O O O O Na Na O O O O O O O O Tc O O O O Tc O O O O Tc Tc O O Tc Tc", "tags": "000011000110111111111010000111101010110101001101010011001110000000001100122111212212122122211111112122112221221221221211122211112212211221222111111111111111111111111111111111", "positions_angstrom": [[4.75, 7.036, 8.497], [2.42, 5.132, 5.751], [0.911, 1.338, 6.016], [9.968, 1.146, 5.247], [8.296, 0.659, 11.867], [7.338, 5.634, 9.158], [4.015, 5.354, 6.129], [6.361, 6.863, 8.707], [9.177, 10.267, 5.68], [10.271, 8.128, 9.752], [5.628, 0.628, 11.706], [8.077, 5.046, 7.85], [1.94, 3.86, 12.312], [4.234, 0.685, 10.87], [6.368, 4.619, 9.992], [0.139, 8.232, 11.35], [3.094, 4.443, 10.079], [9.62, 7.222, 12.14], [4.532, 0.778, 9.27], [2.168, 8.808, 9.113], [1.722, 4.675, 9.248], [4.184, 5.686, 7.738], [2.935, 8.44, 10.494], [8.884, 2.545, 7.962], [4.571, 6.675, 5.341], [6.017, 2.934, 6.104], [1.333, 4.062, 6.345], [6.99, 1.375, 11.259], [1.745, 7.833, 11.467], [7.313, 5.455, 12.316], [3.473, 9.8, 11.18], [9.097, 10.41, 7.32], [0.448, 3.602, 11.687], [2.568, 8.235, 5.36], [3.448, 2.033, 11.297], [8.727, 3.839, 6.989], [10.488, 9.782, 11.838], [7.03, 1.29, 9.624], [7.56, 3.459, 5.899], [8.827, 5.834, 11.753], [10.188, 4.301, 6.352], [6.993, 2.885, 11.835], [1.618, 2.688, 5.51], [0.97, 7.788, 8.713], [1.395, 6.231, 8.923], [9.835, 0.686, 11.349], [4.386, 8.223, 7.437], [0.046, 2.036, 11.911], [6.209, 0.022, 7.356], [9.839, 0.746, 9.739], [0.701, 8.116, 7.178], [10.209, 9.089, 5.16], [0.533, 3.962, 10.098], [3.339, 3.653, 11.481], [6.171, 10.5, 5.726], [0.667, 1.459, 7.616], [8.567, 5.987, 10.154], [4.75, 4.246, 12.068], [4.107, 7.409, 9.972], [5.818, 1.536, 5.265], [7.659, 10.104, 5.15], [1.819, 3.884, 7.866], [4.148, 8.184, 5.814], [5.887, 1.155, 8.466], [1.2, 8.951, 5.874], [4.926, 4.071, 5.712], [9.696, 1.158, 8.206], [5.078, 9.391, 5.225], [9.796, 4.607, 12.239], [6.32, 4.344, 11.604], [1.77, 10.483, 5.886], [5.759, 2.565, 7.675], [4.126, 6.706, 21.409], [4.267, 2.444, 25.426], [0.266, 9.448, 23.837], [6.812, 4.014, 22.217], [9.129, 9.866, 19.887], [4.349, 5.899, 18.381], [6.932, 7.694, 24.323], [6.62, 8.024, 22.003], [4.269, 5.943, 25.424], [3.123, 0.695, 25.847], [0.473, 6.036, 20.457], [5.566, 7.693, 25.795], [10.143, 5.123, 16.325], [0.268, 5.946, 23.837], [5.517, 9.447, 23.839], [0.249, 1.222, 15.201], [0.314, 4.194, 25.792], [8.042, 2.444, 24.034], [8.045, 5.945, 24.032], [6.203, 3.242, 18.391], [4.882, 4.233, 17.394], [4.264, 3.033, 21.483], [1.761, 3.941, 22.031], [5.095, 4.809, 21.674], [9.355, 8.133, 21.913], [3.697, 7.906, 19.169], [8.373, 4.195, 25.845], [9.824, 6.05, 21.949], [5.514, 2.446, 23.838], [3.125, 7.695, 25.846], [4.155, 10.136, 21.231], [8.847, 7.461, 18.374], [0.263, 2.443, 23.834], [9.518, 2.443, 25.422], [3.122, 4.195, 25.85], [2.871, 1.612, 16.004], [5.564, 4.193, 25.795], [9.521, 9.444, 25.425], [0.791, 2.717, 17.443], [9.518, 5.943, 25.422], [0.316, 0.696, 25.794], [7.571, 0.522, 18.598], [1.682, 4.195, 24.321], [2.795, 9.445, 24.035], [7.884, 9.577, 21.593], [5.517, 5.944, 23.838], [1.074, 8.775, 19.861], [4.375, 9.295, 15.409], [1.549, 7.848, 22.217], [8.375, 0.696, 25.849], [4.269, 9.445, 25.424], [6.932, 0.695, 24.324], [7.005, 9.992, 14.734], [0.351, 9.477, 21.649], [5.047, 8.464, 20.69], [2.821, 5.39, 19.37], [2.792, 2.445, 24.036], [2.796, 5.944, 24.035], [5.198, 1.293, 21.074], [5.565, 0.696, 25.796], [1.681, 0.694, 24.32], [10.264, 9.165, 18.281], [5.301, 1.653, 19.147], [8.044, 9.445, 24.041], [1.683, 7.694, 24.321], [6.882, 0.861, 22.212], [8.374, 7.692, 25.849], [0.316, 7.696, 25.793], [6.931, 4.194, 24.321], [9.367, 4.178, 22.124], [2.224, 7.023, 20.409], [8.537, 2.419, 21.809], [3.023, 4.28, 14.888], [7.736, 4.941, 17.998], [8.971, 10.323, 17.351], [2.403, 2.339, 19.733], [8.432, 1.236, 15.429], [2.849, 8.65, 17.031], [7.322, 2.051, 17.309], [1.28, 10.396, 17.568], [6.169, 9.947, 17.454], [6.148, 7.277, 18.913], [9.025, 7.298, 15.087], [7.694, 2.168, 20.002], [5.752, 4.893, 19.778], [9.386, 0.492, 22.128], [1.582, 2.432, 21.178], [6.523, 9.873, 20.081], [10.446, 2.393, 20.648], [1.653, 0.808, 22.019], [8.108, 6.071, 20.594], [6.012, 9.2, 15.868], [1.08, 6.543, 14.463], [5.669, 4.99, 14.83], [3.827, 6.617, 13.714], [0.622, 7.785, 16.994], [10.454, 6.662, 15.709], [4.097, 5.57, 15.005], [6.434, 7.569, 16.018], [3.741, 6.549, 16.543], [1.297, 1.392, 16.541], [7.66, 6.35, 18.969]]}, "structure_after_r2SCAN": {"cell_angstrom": [10.5, 10.5, 31.0], "elements": "Si O Si O O Si Si O Si O O O O Si O Si O O O O Si O Si O O Si Si Si O O O O Si O O Si O O O Si O O O Si O Si O O O O O O O Si Si O O O O O O O Si Si Si O Si O O Si O O O Hf O O O Hf Hf O Hf O O O O O O O O O O Hf O O O Hf O O O Hf O O O O O Hf O O O Hf O Hf O Hf Hf O Hf O O O O O Hf Hf O Hf Hf O O O Hf O Hf Hf O O Hf O O O Hf O Hf Hf O O O O Na Na O O O O O O O O Tc O O O O Tc O O O O Tc Tc O O Tc Tc", "tags": "000011000110111111111010000111101010110101001101010011001110000000001100122111212212122122211111112122112221221221221211122211112212211221222111111111111111111111111111111111", "positions_angstrom": [[4.75, 7.036, 8.497], [2.42, 5.132, 5.751], [0.911, 1.338, 6.016], [9.968, 1.146, 5.247], [8.301, 0.654, 11.859], [7.339, 5.636, 9.153], [4.015, 5.354, 6.129], [6.361, 6.863, 8.707], [9.177, 10.267, 5.68], [10.269, 8.109, 9.756], [5.639, 0.589, 11.691], [8.077, 5.046, 7.85], [1.957, 3.838, 12.333], [4.242, 0.681, 10.867], [6.369, 4.624, 9.989], [0.146, 8.209, 11.351], [3.103, 4.452, 10.094], [9.649, 7.18, 12.157], [4.532, 0.78, 9.269], [2.161, 8.813, 9.116], [1.736, 4.675, 9.25], [4.184, 5.686, 7.738], [2.934, 8.444, 10.492], [8.884, 2.545, 7.962], [4.571, 6.675, 5.341], [6.017, 2.934, 6.104], [1.333, 4.062, 6.345], [6.992, 1.352, 11.249], [1.748, 7.807, 11.444], [7.336, 5.413, 12.327], [3.447, 9.816, 11.173], [9.097, 10.41, 7.32], [0.47, 3.573, 11.69], [2.568, 8.235, 5.36], [3.5, 2.051, 11.306], [8.727, 3.839, 6.989], [10.483, 9.761, 11.829], [7.032, 1.285, 9.618], [7.56, 3.459, 5.899], [8.843, 5.801, 11.751], [10.188, 4.301, 6.352], [6.962, 2.866, 11.817], [1.618, 2.688, 5.51], [0.97, 7.788, 8.713], [1.401, 6.229, 8.924], [9.837, 0.669, 11.343], [4.386, 8.223, 7.437], [0.071, 2.007, 11.919], [6.209, 0.022, 7.356], [9.842, 0.749, 9.738], [0.701, 8.116, 7.178], [10.209, 9.089, 5.16], [0.558, 3.95, 10.109], [3.359, 3.664, 11.496], [6.171, 10.5, 5.726], [0.667, 1.459, 7.616], [8.568, 5.971, 10.161], [4.761, 4.285, 12.087], [4.109, 7.415, 9.969], [5.818, 1.536, 5.265], [7.659, 10.104, 5.15], [1.819, 3.884, 7.866], [4.148, 8.184, 5.814], [5.887, 1.155, 8.466], [1.2, 8.951, 5.874], [4.926, 4.071, 5.712], [9.696, 1.158, 8.206], [5.078, 9.391, 5.225], [9.806, 4.569, 12.24], [6.322, 4.336, 11.591], [1.77, 10.483, 5.886], [5.759, 2.565, 7.675], [3.581, 7.48, 21.625], [3.791, 2.902, 25.45], [-0.21, 9.906, 23.861], [6.262, 4.34, 22.199], [8.842, 10.239, 20.024], [4.195, 6.789, 18.329], [6.456, 8.152, 24.347], [6.184, 8.513, 22.114], [3.793, 6.401, 25.448], [2.647, 1.153, 25.871], [0.199, 6.559, 20.456], [5.09, 8.151, 25.819], [10.506, 6.36, 15.942], [-0.208, 6.404, 23.861], [5.041, 9.905, 23.863], [-0.129, 2.44, 15.717], [-0.162, 4.652, 25.816], [7.566, 2.902, 24.058], [7.569, 6.403, 24.056], [5.882, 4.046, 18.627], [4.734, 5.069, 17.48], [3.654, 4.165, 21.779], [1.118, 4.457, 22.109], [4.731, 5.741, 21.764], [8.928, 8.601, 22.027], [3.626, 8.737, 19.429], [7.897, 4.652, 25.869], [9.497, 6.58, 21.9], [5.038, 2.904, 23.862], [2.649, 8.153, 25.87], [3.834, 11.175, 21.57], [9.021, 7.926, 18.132], [-0.213, 2.901, 23.858], [9.042, 2.901, 25.446], [2.646, 4.653, 25.874], [2.381, 2.982, 16.757], [5.088, 4.651, 25.818], [9.045, 9.901, 25.449], [0.108, 3.887, 18.027], [9.042, 6.401, 25.446], [-0.16, 1.153, 25.818], [7.02, 1.116, 18.66], [1.206, 4.653, 24.345], [2.319, 9.903, 24.059], [7.484, 10.054, 21.621], [5.041, 6.402, 23.862], [0.828, 9.432, 19.87], [3.773, 10.494, 15.289], [1.05, 8.338, 22.241], [7.899, 1.154, 25.873], [3.793, 9.903, 25.448], [6.456, 1.152, 24.348], [6.212, 11.772, 14.85], [-0.111, 9.978, 21.654], [4.527, 9.387, 21.137], [2.498, 6.335, 19.053], [2.316, 2.903, 24.06], [2.32, 6.401, 24.059], [4.738, 2.442, 21.613], [5.089, 1.154, 25.82], [1.205, 1.152, 24.344], [9.983, 9.98, 18.315], [4.912, 2.711, 19.679], [7.568, 9.903, 24.065], [1.207, 8.152, 24.345], [6.478, 1.385, 22.247], [7.898, 8.15, 25.873], [-0.16, 8.154, 25.817], [6.455, 4.652, 24.345], [8.853, 4.75, 22.028], [1.879, 7.694, 20.375], [8.134, 2.906, 21.848], [3.152, 5.568, 14.698], [7.681, 5.366, 18.13], [8.474, 10.945, 17.51], [2.041, 2.882, 19.904], [8.018, 2.455, 15.56], [2.877, 9.889, 17.456], [6.745, 2.686, 17.483], [0.731, 11.583, 18.053], [5.53, 10.708, 17.438], [6.285, 7.81, 18.258], [9.208, 8.604, 14.971], [7.482, 2.628, 20.019], [5.392, 5.827, 19.883], [8.985, 0.974, 22.186], [1.094, 2.946, 21.263], [6.123, 10.245, 20.103], [10.012, 2.843, 20.637], [1.181, 1.313, 22.085], [7.866, 6.913, 20.437], [5.432, 10.514, 15.658], [1.363, 8.137, 14.319], [5.816, 6.124, 14.954], [4.169, 7.867, 13.623], [0.676, 8.979, 16.971], [10.68, 7.984, 15.508], [4.272, 6.806, 14.93], [6.149, 9.065, 15.239], [3.84, 7.662, 16.526], [0.786, 2.646, 17.128], [7.71, 6.981, 18.734]]}, "run_times": ["melt and quench of 2 cells with the learned potential PET-MAD, 64 runs (174 atoms): 2,402 to 5,936 s each on 4 vCPUs (AMD EPYC, Intel Xeon).", "r²SCAN relaxation, 128 runs (174 atoms): 200 to 1,229 s each on 16 vCPUs (AMD EPYC, Intel Xeon).", "HSE06 single point, 3 runs (174 atoms): 1,116 to 1,695 s each on 16 vCPUs (Intel Xeon)."]}